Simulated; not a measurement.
{"formula": "Sr3WO6", "space_group": "Cc", "property": "surface energy and band edges", "of": {"face": "(1 1 -1)", "terminations": ["SrO, with Sr at 0.54 Å beneath it as cut", "Sr2O4, with O at 0.48 Å beneath it as cut"]}, "method": {"name": "r²SCAN on a slab", "program": "dft"}, "notes": ["The slab's two sides differ, so its energy and stress are their means, and any pair of numbers is in the order of the terminations.", "The slab is bare and stoichiometric. A learned potential (PET-OMat) chose its cut.", "The values leave out spin–orbit coupling.", "The remaining notes are on the crystal's structure and ground state.", "In a wide-gap oxide of Ti, V, Nb, Ta, Mo or W, the gap in r²SCAN is typically 0 to 15% below the measured edge of absorption, by our tests."], "caution": "Some of these results are doubtful; see the notes after them.", "values": {"mean_surface_energy_J_per_m2": null, "ionisation_energy_eV": null, "electron_affinity_eV": null}, "structure": {"cell": {"a": 10.074, "b": 17.693, "c": 10.182, "beta": 108.66}, "sites": [["Sr", "4a", 0, 0.0674, 0], ["Sr", "4a", 0.0606, 0.259, 0.8729], ["Sr", "4a", 0.0664, 0.1046, 0.3821], ["Sr", "4a", 0.1001, 0.4251, 0.4006], ["Sr", "4a", 0.3269, 0.4051, 0.124], ["Sr", "4a", 0.335, 0.2645, 0.6063], ["Sr", "4a", 0.3382, 0.0918, 0.1838], ["Sr", "4a", 0.4192, 0.223, 0.9697], ["Sr", "4a", 0.4344, 0.0756, 0.5438], ["W", "4a", 0.2027, 0.0846, 0.7504], ["W", "4a", 0.2052, 0.4179, 0.7557], ["W", "4a", 0.2107, 0.2542, 0.2606], ["O", "4a", 0.0429, 0.382, 0.6104], ["O", "4a", 0.049, 0.0235, 0.7591], ["O", "4a", 0.0768, 0.156, 0.6282], ["O", "4a", 0.0905, 0.4148, 0.8762], ["O", "4a", 0.0923, 0.1701, 0.1723], ["O", "4a", 0.1028, 0.3165, 0.1215], ["O", "4a", 0.1184, 0.2708, 0.393], ["O", "4a", 0.1503, 0.4805, 0.1982], ["O", "4a", 0.2006, 0.137, 0.9156], ["O", "4a", 0.2052, 0.0276, 0.5826], ["O", "4a", 0.2728, 0.316, 0.8165], ["O", "4a", 0.3098, 0.4119, 0.6287], ["O", "4a", 0.3197, 0.1755, 0.3923], ["O", "4a", 0.3421, 0.333, 0.3598], ["O", "4a", 0.3403, 0.0122, 0.8515], ["O", "4a", 0.3435, 0.2375, 0.1661], ["O", "4a", 0.3542, 0.4579, 0.9083], ["O", "4a", 0.3646, 0.1434, 0.7425]], "relaxed_in": "r²SCAN", "starting_structure": "a calculated one from the Materials Project", "slab": {"atoms": 180, "thickness_A": 22.4, "surface_cell": {"a": 10.18, "b": 11.81, "gamma": 106.6}}}, "ground_state": {"method": "r²SCAN", "program": "dft", "energy_above_hull_meV_per_atom": 0, "magnetic_order": "none"}, "notes_on_the_results": {"notes": ["As cut, the slab has an electric field inside, from a polar cut or from charge that passes between its sides, and it wasn't relaxed. Another termination of this face needn't have one. Such a field tilts a slab's levels, and makes its energy depend on its thickness. So its figures are unreliable, and none is given as a value.", "The cut breaks 23.4 Sr–O (2.38 to 3.15 Å) and 2.6 W–O (1.89 to 1.99 Å) bonds per nm², besides 0.9 Sr–O (3.30 Å) contacts, for the two new faces together."], "on_the_method": {"known_error": "None applies, since it gives no value."}}, "run_times": {"this_property": ["The learned potential PET-OMat, first guess at the structure, which DFT may not use (60 atoms): 21 s on 4 vCPUs (AMD EPYC).", "The learned potential PET-OMat, screening and relaxations of candidate slabs, 9 runs: from 10 s (at most 128 atoms) to 16 min (at most 200 atoms, 7 faces) on 16 vCPUs (AMD EPYC), summing to 46 min.", "r²SCAN single point, 27 runs: from 15 s (60 atoms, 12 k-points) to 25 min (180 atoms, 36 k-points, cell with vacuum) on 16 vCPUs (AMD EPYC), summing to 3.1 h.", "r²SCAN single point, 4 runs (300 atoms, 20 k-points, cell with vacuum): 31 to 42 min each on 32 vCPUs (Intel Xeon), summing to 2.5 h.", "r²SCAN relaxation in a fixed cell, 2 runs (4 k-points, cell with vacuum): 1.8 min (120 atoms, 7 steps) and 5.8 min (180 atoms, 14 steps) on 16 vCPUs (AMD EPYC).", "r²SCAN single point with band energies, 2 runs: 14 s (60 atoms, 8 k-points, bands at 1 k-point) and 7.0 min (180 atoms, 4 k-points, bands at 14 k-points, cell with vacuum) on 16 vCPUs (AMD EPYC).", "HSE06 single point (60 atoms, 8 k-points): 30 s on 32 vCPUs (AMD EPYC).", "Together these used 146 vCPU-hours.", "These runs were for 10 cuts of its faces together."]}}